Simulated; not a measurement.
{"formula": "Rb3Li(SeO3)2", "space_group": "P-3m1", "property": "Bader charges", "method": {"name": "r²SCAN, with Bader's analysis of the density", "program": "our DFT code", "known_error": "In our tests on over 100 crystals, our DFT code's and VASP's mean charges of an element differed by 0.01 e in the median, and by about 0.3 e at most, in perchlorates, where our DFT code's match a calculation with all the electrons."}, "notes": ["A Bader charge is not an oxidation state: in a salt it's usually smaller, and in an alloy it also counts how the atoms share the space.", "Our own script averages the atoms' charges, and gives any maximum of the density on a bond between two like atoms of a non-metal or metalloid to those atoms.", "The remaining notes are on the crystal's structure and ground state.", "The gap in r²SCAN is typically 20 to 30% too narrow, by our tests."], "structure": {"cell": {"a": 5.945, "c": 7.279}, "sites": [["Rb", "1a", 0, 0, 0], ["Rb", "2d", "1/3", "2/3", 0.3434], ["Li", "1b", 0, 0, 0.5], ["Se", "2d", "1/3", "2/3", 0.7959], ["O", "6i", 0.1833, 0.8167, 0.6994]], "relaxed_in": "r²SCAN", "starting_structure": "a calculated one from the Alexandria database"}, "values": {"mean_charges_e": {"Rb": 0.86, "Li": 0.94, "Se": 1.9, "O": -1.22}, "mean_basin_volumes_Å3": {"Rb": 25.2, "Li": 4.1, "Se": 20.2, "O": 17.1}}, "ground_state": {"method": "r²SCAN", "program": "our DFT code", "energy_above_hull_meV_per_atom": 55, "magnetic_order": "none"}, "run_times": {"this_property": ["Our DFT code, r²SCAN single point with Bader charges (12 atoms, 240 k-points): 6 s on 4 vCPUs (AMD EPYC)."]}}